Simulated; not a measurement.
{"material": "amorphous SiO₂/largely crystalline HfO₂ with an oxide layer of Ti, at 10.9×10¹⁴ cations/cm²", "family": "thinner and thicker dipole layers between amorphous silica and largely crystalline hafnia", "design": {"dopant": "Ti", "codopant": null, "share": 50, "cations": 12}, "added_cations_1e14_per_cm2": {"Ti": 10.88}, "method": "Learned potentials made this structure. NEP89 quenched the two films, and PET-MAD relaxed them, and then, with every mass set to 25 u, melted the middle of the stack at 5000 K, held it at 3200 K for 4.5 ps, cooled it to 1400 K in 9 ps and then to 100 K, and relaxed it. r²SCAN at 500 eV (PAW, Γ point, dipole correction) then relaxed it for up to 12 steps, towards 0.12 eV/Å. Atoms tagged 0 stayed where the potentials put them, and those tagged 2 moved as one body. The undoped stacks' and crystalline oxides' values were calculated beforehand in the DFT code, with the same PAW files. A threshold shift is the vacuum step of a blank, which is the same stack with a layer of HfO₂, less this stack's. The blank's layer has as many cations as this one. What HSE06 adds to the blank is taken from a blank with eight. No cell was tested for whether bonds still join the silica to the hafnia.", "check_against_measurements": "At this dose the method failed its check. With La, Al and Y, mean shifts from the blank were 0.37 V off, where predicting no shift gives 0.29, though the three came out in the measured order. From the stack with no layer, which wasn't the check's zero, they were 0.20 V off. The measured values were interpolated or scaled from other doses, and the other elements and quantities are unchecked at this one. Measured with Ti alone, in other stacks: about +0.25 V for 1 nm of its oxide (Maeng et al., Applied Physics Letters 96, 082905, 2010).", "limits": "There is no silicon channel, gate metal or fixed charge, and the layer was put at the interface by hand. The potentials have no explicit long-range electrostatics. PET-MAD's energies favour large dipoles more than r²SCAN's do, so it probably exaggerates differences between layers. The slab's free faces can set its gap. The melt's height is fixed by an assumed volume for each oxide, which the added thickness mostly repeats.", "note": "This is one small glass. Its step scatters from glass to glass by 0.6 to 1.2 V, depending on the layer, so only the mean of many is a prediction. A state's shares are as the DFT code divides it among the atoms, and another division would give other shares.", "zero_of_the_shifts": "The blank only adds HfO₂ to HfO₂, which should shift nothing, yet its vacuum step lies 0.41 ± 0.05 V from that of the stack with no layer, for an unknown cause. So the zero of these shifts is unsure by about that much, and those from the blank were mostly more negative than the measured ones. This layer's mean shift is negative from the blank and positive from the stack with no layer, so the calculation doesn't show which way it moves a threshold.", "threshold_shift_of_all_cells_V": {"mean": -0.198, "standard_error": 0.073, "cells": 126, "mean_from_the_stack_with_no_layer": 0.211}, "r2SCAN": {"vacuum_step_hafnia_less_silica_eV": -0.762, "slab_gap_eV": 3.024, "highest_filled_state_shares": {"Si": 0.0, "O": 0.95, "Hf": 0.05, "Ti": 0.0}, "lowest_empty_state_shares": {"Si": 0.0, "O": 0.19, "Hf": 0.02, "Ti": 0.78}, "threshold_shift_V": -1.488, "largest_force_left_eV_per_angstrom": 0.103, "dopants": {"Ti": {"effective_coordination_number": 4.76, "oxygen_bond_angstrom": 1.905, "share_of_its_oxygens_on_Si": 0.26, "share_of_its_oxygens_on_Hf": 0.6}}, "Si_O_Si_bridges": 42, "oxygens_on_one_Si": 12, "O_O_bonds": 0}, "structure_from_the_learned_potentials": {"cell_angstrom": [10.5, 10.5, 30.0], "elements": "Si O O O O Si Si O O O Si O Si O O Si Si O Si Si O O O O O O O Si O O Si O O O O O O O Si O Si Si O O Si O Si O O O O Si O O O O Si O O O Si O O Si O O Si O O Si Si Si O Hf Hf O O O O O O O O Hf O Hf O O O O O Hf O Hf O Hf O O O O O Hf Hf O O Hf Hf O O O O O Hf Hf O O O O Hf Hf O O O O Hf Hf O O O O Hf Hf O O Hf Hf O Hf Hf O O O Hf O O O Ti O O O O O Ti O O O Ti O Ti Ti O O Ti Ti O O O O Ti O Ti O Ti O O O Ti Ti O O", "tags": "000001011011011100101010101100101100001101100101011011011110000110100100221222121111112221212121122121112212111222111122122112111222222112212211111111111111111111111111111111111111", "positions_angstrom": [[2.89, 8.423, 5.81], [7.888, 6.806, 6.159], [8.286, 2.009, 7.137], [9.665, 8.575, 5.662], [4.387, 8.602, 5.235], [7.404, 0.12, 13.736], [6.776, 9.222, 8.692], [4.258, 3.896, 9.538], [0.124, 5.063, 12.862], [8.072, 8.752, 7.828], [1.778, 1.62, 11.81], [10.065, 6.4, 10.616], [1.938, 3.24, 6.877], [7.19, 0.091, 9.497], [8.994, 10.5, 13.351], [8.768, 5.588, 9.953], [1.843, 8.073, 8.352], [3.144, 2.26, 6.398], [9.684, 9.347, 12.414], [1.388, 6.0, 6.352], [6.082, 2.195, 10.538], [4.971, 0.527, 5.645], [3.5, 8.75, 12.274], [1.742, 9.541, 5.453], [8.993, 4.145, 10.644], [8.966, 5.626, 8.347], [8.845, 8.03, 12.713], [10.02, 5.456, 14.416], [0.643, 9.047, 7.81], [0.4, 2.81, 6.573], [10.041, 0.628, 10.125], [2.182, 4.626, 6.115], [7.22, 6.006, 10.26], [8.51, 5.846, 14.042], [7.006, 9.18, 5.4], [5.868, 2.868, 6.09], [1.496, 6.551, 7.884], [10.315, 5.756, 6.055], [3.088, 7.619, 11.196], [6.251, 8.296, 9.884], [8.16, 8.385, 6.234], [7.167, 1.036, 10.811], [8.804, 1.571, 10.857], [10.125, 0.452, 6.183], [8.85, 5.644, 6.723], [2.818, 2.466, 10.933], [0.329, 9.528, 6.273], [2.28, 8.196, 9.886], [4.987, 1.571, 8.149], [0.592, 2.474, 12.489], [1.923, 6.798, 11.999], [9.874, 1.693, 7.154], [1.021, 0.693, 10.733], [4.393, 6.745, 10.698], [2.157, 7.042, 5.375], [9.57, 9.686, 10.774], [6.029, 6.984, 10.807], [1.689, 4.734, 10.638], [0.729, 9.222, 12.917], [5.635, 9.435, 7.565], [4.702, 1.822, 6.556], [6.578, 3.609, 8.451], [3.113, 8.473, 7.427], [0.79, 5.772, 11.507], [3.235, 2.72, 15.588], [1.97, 3.516, 8.462], [2.676, 3.696, 9.894], [10.328, 1.296, 8.639], [8.047, 4.34, 6.259], [5.409, 2.797, 9.199], [7.188, 3.207, 6.981], [5.518, 9.542, 5.952], [3.47, 2.123, 22.937], [10.469, 0.652, 24.33], [1.612, 1.557, 15.963], [6.965, 2.122, 22.942], [5.215, 4.61, 24.707], [5.22, 7.051, 24.758], [3.539, 9.05, 19.081], [5.221, 9.859, 24.703], [8.082, 1.863, 17.453], [9.015, 3.381, 21.079], [8.519, 0.823, 20.554], [3.508, 10.261, 20.717], [1.664, 6.049, 20.856], [10.404, 4.895, 20.572], [10.466, 4.65, 22.75], [10.464, 7.374, 22.945], [10.475, 9.901, 22.746], [9.94, 3.891, 18.795], [1.722, 9.856, 24.701], [5.24, 7.454, 19.513], [3.467, 4.651, 22.752], [1.788, 7.613, 19.43], [10.468, 2.125, 22.944], [8.843, 7.498, 19.224], [3.614, 1.301, 19.382], [3.468, 7.371, 22.947], [8.716, 4.61, 24.706], [8.76, 8.818, 21.121], [6.972, 7.37, 22.939], [3.426, 4.942, 20.617], [1.799, 2.177, 19.291], [1.814, 8.756, 21.098], [1.722, 1.798, 24.754], [3.47, 0.652, 24.328], [0.506, 5.026, 17.08], [8.714, 7.054, 24.765], [10.405, 1.363, 19.207], [5.251, 5.998, 21.001], [6.437, 5.724, 18.919], [3.474, 9.896, 22.747], [6.968, 5.904, 24.334], [8.716, 3.24, 23.232], [5.169, 8.778, 21.104], [1.416, 3.05, 17.408], [2.441, 5.257, 16.771], [2.016, 0.478, 17.635], [6.967, 0.654, 24.333], [8.717, 8.49, 23.23], [5.317, 0.867, 21.06], [1.715, 4.606, 24.706], [8.722, 9.863, 24.698], [7.048, 8.457, 19.317], [8.584, 2.601, 15.555], [1.717, 8.487, 23.23], [2.262, 7.904, 17.33], [0.282, 6.252, 18.777], [3.487, 6.416, 19.143], [5.216, 1.803, 24.76], [5.217, 3.242, 23.232], [5.221, 8.488, 23.231], [1.712, 7.048, 24.76], [6.968, 9.9, 22.749], [10.463, 5.902, 24.335], [6.953, 10.047, 20.657], [8.596, 5.946, 20.528], [1.718, 3.24, 23.23], [3.465, 5.902, 24.337], [4.894, 5.146, 16.581], [8.716, 1.803, 24.759], [6.969, 4.648, 22.751], [10.358, 10.262, 20.609], [10.085, 4.1, 15.379], [0.331, 6.37, 15.447], [7.153, 9.646, 16.811], [3.062, 9.59, 17.043], [5.102, 3.53, 21.049], [6.665, 7.005, 15.424], [6.26, 7.023, 12.402], [3.918, 7.952, 15.338], [6.998, 3.237, 19.553], [3.818, 3.686, 16.99], [5.231, 7.591, 17.444], [1.643, 3.507, 20.891], [4.754, 10.225, 16.575], [8.824, 2.439, 19.387], [2.268, 10.12, 15.308], [5.248, 2.2, 19.607], [6.898, 5.734, 16.92], [10.471, 8.8, 19.181], [3.499, 3.71, 18.973], [5.898, 8.724, 15.995], [2.38, 9.57, 13.513], [6.77, 0.462, 12.255], [1.68, 0.731, 20.823], [2.547, 0.787, 12.947], [7.156, 1.18, 14.951], [7.453, 7.302, 13.711], [8.418, 6.627, 17.497], [3.678, 6.744, 16.628], [6.761, 9.185, 14.187], [6.771, 4.841, 20.538], [8.41, 3.044, 13.455], [10.234, 1.517, 15.532], [5.231, 2.406, 17.525], [9.454, 3.173, 12.117], [6.459, 0.897, 17.168], [7.56, 4.247, 16.321], [6.33, 0.601, 18.935]]}, "structure_after_r2SCAN": {"cell_angstrom": [10.5, 10.5, 30.0], "elements": "Si O O O O Si Si O O O Si O Si O O Si Si O Si Si O O O O O O O Si O O Si O O O O O O O Si O Si Si O O Si O Si O O O O Si O O O O Si O O O Si O O Si O O Si O O Si Si Si O Hf Hf O O O O O O O O Hf O Hf O O O O O Hf O Hf O Hf O O O O O Hf Hf O O Hf Hf O O O O O Hf Hf O O O O Hf Hf O O O O Hf Hf O O O O Hf Hf O O Hf Hf O Hf Hf O O O Hf O O O Ti O O O O O Ti O O O Ti O Ti Ti O O Ti Ti O O O O Ti O Ti O Ti O O O Ti Ti O O", "tags": "000001011011011100101010101100101100001101100101011011011110000110100100221222121111112221212121122121112212111222111122122112111222222112212211111111111111111111111111111111111111", "positions_angstrom": [[2.89, 8.423, 5.81], [7.888, 6.806, 6.159], [8.286, 2.009, 7.137], [9.665, 8.575, 5.662], [4.387, 8.602, 5.235], [7.427, 0.032, 13.578], [6.776, 9.222, 8.692], [4.271, 3.89, 9.531], [0.134, 4.997, 12.753], [8.072, 8.752, 7.828], [1.794, 1.564, 11.772], [10.113, 6.378, 10.566], [1.938, 3.24, 6.877], [7.185, 0.12, 9.425], [9.012, 10.41, 13.197], [8.789, 5.584, 9.94], [1.843, 8.073, 8.352], [3.144, 2.26, 6.398], [9.689, 9.252, 12.263], [1.388, 6.0, 6.352], [6.112, 2.22, 10.529], [4.971, 0.527, 5.645], [3.572, 8.724, 12.155], [1.742, 9.541, 5.453], [9.0, 4.118, 10.565], [8.966, 5.626, 8.347], [8.836, 7.939, 12.532], [9.985, 5.402, 14.266], [0.643, 9.047, 7.81], [0.4, 2.81, 6.573], [10.044, 0.584, 10.085], [2.182, 4.626, 6.115], [7.243, 6.009, 10.223], [8.479, 5.736, 13.843], [7.006, 9.18, 5.4], [5.868, 2.868, 6.09], [1.496, 6.551, 7.884], [10.315, 5.756, 6.055], [3.118, 7.577, 11.126], [6.275, 8.312, 9.899], [8.16, 8.385, 6.234], [7.19, 1.046, 10.744], [8.827, 1.538, 10.812], [10.125, 0.452, 6.183], [8.85, 5.644, 6.723], [2.84, 2.383, 10.87], [0.329, 9.528, 6.273], [2.248, 8.193, 9.882], [4.987, 1.571, 8.149], [0.631, 2.445, 12.445], [1.984, 6.743, 11.963], [9.874, 1.693, 7.154], [1.011, 0.638, 10.715], [4.385, 6.713, 10.54], [2.157, 7.042, 5.375], [9.561, 9.622, 10.636], [6.012, 6.949, 10.73], [1.721, 4.683, 10.622], [0.74, 9.122, 12.734], [5.635, 9.435, 7.565], [4.702, 1.822, 6.556], [6.578, 3.609, 8.451], [3.113, 8.473, 7.427], [0.832, 5.743, 11.451], [3.253, 2.651, 15.275], [1.97, 3.516, 8.462], [2.701, 3.652, 9.882], [10.328, 1.296, 8.639], [8.047, 4.34, 6.259], [5.417, 2.794, 9.195], [7.188, 3.207, 6.981], [5.518, 9.542, 5.952], [3.491, 2.068, 22.617], [10.49, 0.597, 24.01], [1.655, 1.463, 15.666], [6.986, 2.067, 22.621], [5.236, 4.555, 24.387], [5.241, 6.996, 24.438], [3.546, 8.996, 18.781], [5.242, 9.804, 24.383], [8.106, 1.76, 17.237], [9.008, 3.333, 20.762], [8.537, 0.758, 20.234], [3.529, 10.209, 20.419], [1.679, 5.991, 20.564], [10.421, 4.832, 20.273], [10.487, 4.595, 22.43], [10.485, 7.319, 22.624], [10.496, 9.846, 22.426], [9.979, 3.812, 18.487], [1.743, 9.802, 24.381], [5.265, 7.366, 19.232], [3.488, 4.596, 22.431], [1.799, 7.537, 19.138], [10.488, 2.07, 22.624], [8.869, 7.442, 18.921], [3.645, 1.234, 19.087], [3.489, 7.316, 22.627], [8.736, 4.555, 24.385], [8.788, 8.762, 20.793], [6.993, 7.315, 22.618], [3.439, 4.872, 20.309], [1.827, 2.108, 18.989], [1.835, 8.702, 20.78], [1.743, 1.743, 24.433], [3.491, 0.597, 24.008], [0.536, 4.932, 16.853], [8.735, 6.999, 24.444], [10.433, 1.293, 18.91], [5.284, 5.925, 20.714], [6.443, 5.633, 18.628], [3.495, 9.841, 22.426], [6.989, 5.849, 24.014], [8.737, 3.185, 22.912], [5.182, 8.724, 20.783], [1.457, 2.962, 17.101], [2.462, 5.176, 16.486], [2.041, 0.434, 17.379], [6.988, 0.599, 24.012], [8.738, 8.435, 22.909], [5.347, 0.823, 20.774], [1.736, 4.551, 24.386], [8.743, 9.808, 24.377], [7.06, 8.368, 19.021], [8.61, 2.51, 15.374], [1.738, 8.432, 22.909], [2.277, 7.826, 17.043], [0.295, 6.183, 18.506], [3.507, 6.35, 18.861], [5.236, 1.748, 24.44], [5.238, 3.187, 22.912], [5.242, 8.433, 22.91], [1.732, 6.994, 24.439], [6.989, 9.845, 22.429], [10.484, 5.847, 24.015], [6.974, 9.974, 20.345], [8.621, 5.892, 20.215], [1.739, 3.185, 22.91], [3.486, 5.847, 24.017], [4.912, 5.081, 16.28], [8.737, 1.748, 24.439], [6.99, 4.593, 22.43], [10.39, 10.193, 20.293], [10.064, 4.038, 15.195], [0.301, 6.329, 15.268], [7.141, 9.558, 16.572], [3.082, 9.518, 16.856], [5.117, 3.473, 20.738], [6.667, 6.935, 15.22], [6.156, 6.931, 12.329], [3.922, 7.84, 15.013], [7.005, 3.15, 19.261], [3.851, 3.606, 16.683], [5.196, 7.528, 17.168], [1.671, 3.451, 20.576], [4.747, 10.161, 16.268], [8.847, 2.347, 19.09], [2.218, 9.966, 15.138], [5.264, 2.13, 19.325], [6.913, 5.642, 16.685], [10.501, 8.736, 18.863], [3.53, 3.64, 18.661], [5.882, 8.65, 15.751], [2.383, 9.457, 13.382], [6.759, 0.407, 12.14], [1.705, 0.674, 20.514], [2.543, 0.72, 12.914], [7.172, 1.088, 14.787], [7.443, 7.215, 13.54], [8.436, 6.541, 17.214], [3.678, 6.649, 16.312], [6.777, 9.098, 13.986], [6.795, 4.743, 20.257], [8.381, 2.962, 13.298], [10.271, 1.459, 15.275], [5.246, 2.324, 17.213], [9.497, 3.158, 12.035], [6.452, 0.818, 16.891], [7.556, 4.145, 16.096], [6.316, 0.509, 18.647]]}, "run_times": ["melt and quench of 2 cells with the learned potential PET-MAD, 64 runs (180 atoms): 2,387 to 5,662 s each on 4 vCPUs (AMD EPYC, Intel Xeon).", "r²SCAN relaxation, 128 runs (180 atoms): 97 to 650 s each on 16 vCPUs (AMD EPYC, Intel Xeon).", "HSE06 single point, 4 runs (180 atoms): 464 to 600 s each on 16 vCPUs (AMD EPYC)."]}